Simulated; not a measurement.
{"formula": "La4GaSi3", "space_group": "Pmm2", "property": "electric field gradients and quadrupole couplings", "method": {"name": "r²SCAN", "program": "dft", "known_error": "In our tests on 74 crystals, none a known magnet or with a U, 83 quadrupole couplings lay typically 10% from the measured ones, but small ones can be far off, and in four salts with nearly degenerate d orbitals Fe's Mössbauer splittings were mostly 1.6 to 3 times too large."}, "notes": ["The gradients are for atoms at rest. Vzz is the tensor's principal value of largest size. A coupling is the size of eQVzz/h, for the isotope's tabulated quadrupole moment Q (Stone, IAEA, INDC(NDS)-0833, 2021). A site's number counts its element's sites in the structure's order.", "The gradients are those of the magnetic state, whose order, uneven filling of the orbitals or slight distortion can give a site a gradient or an asymmetry that the structure's symmetry forbids. Where it makes a site's atoms differ, the largest is given. An NQR line leaves out the hyperfine field of that order, which would split it.", "The remaining notes are on the crystal's structure and ground state.", "r²SCAN can give a metal moments that are too large, or that the real one lacks, and can choose the wrong order."], "caution": "Some of these results are doubtful; see the notes after them.", "values": {"sites": {"La1": {"Vzz_1e21_V_per_m2": -2.51, "asymmetry": 0.07, "isotope": "139La", "quadrupole_coupling_size_MHz": 12.5, "highest_NQR_line_MHz": 2.67}, "La2": {"Vzz_1e21_V_per_m2": -3.89, "asymmetry": 0.88, "isotope": "139La", "quadrupole_coupling_size_MHz": 19.4, "highest_NQR_line_MHz": 3.81}, "La3": {"Vzz_1e21_V_per_m2": -2.1, "asymmetry": 0.08, "isotope": "139La", "quadrupole_coupling_size_MHz": 10.5, "highest_NQR_line_MHz": 2.24}, "La4": {"Vzz_1e21_V_per_m2": -4.93, "asymmetry": 0.48, "isotope": "139La", "quadrupole_coupling_size_MHz": 24.6, "highest_NQR_line_MHz": 5.14}, "Ga": {"Vzz_1e21_V_per_m2": 3.97, "asymmetry": 0.93, "Vzz_axis": "along a", "isotope": "69Ga", "quadrupole_coupling_size_MHz": 16.4, "highest_NQR_line_MHz": 9.33}, "Si1": {"Vzz_1e21_V_per_m2": -3.12, "asymmetry": 0.91}, "Si2": {"Vzz_1e21_V_per_m2": -2.0, "asymmetry": 0.68}, "Si3": {"Vzz_1e21_V_per_m2": -3.15, "asymmetry": 0.88}}}, "structure": {"cell": {"a": 4.069, "b": 4.561, "c": 11.434}, "sites": [["La", "1a", 0, 0, 0], ["La", "1b", 0, 0.5, 0.4965], ["La", "1c", 0.5, 0, 0.2823], ["La", "1d", 0.5, 0.5, 0.7838], ["Ga", "1a", 0, 0, 0.7064], ["Si", "1b", 0, 0.5, 0.2058], ["Si", "1c", 0.5, 0, 0.5721], ["Si", "1d", 0.5, 0.5, 0.0761]], "relaxed_in": "r²SCAN", "starting_structure": "a calculated one from the Materials Project"}, "ground_state": {"method": "r²SCAN", "program": "dft", "energy_above_hull_meV_per_atom": 3, "magnetic_order": "antiferromagnetic"}, "notes_on_the_results": {"notes": ["By Löwdin's projections, Ga's p orbital along the axis of Vzz holds 0.68 electrons, and the two across it 0.84 each on average. These counts move charge from anions to cations, so they compare only between sites with like neighbours, and to about 0.03 electron. In our tests an imbalance of under 0.2 electron followed the gradient poorly.", "At La1, La2, La3, La4, Si1, Si2 and Si3, a coarser mesh of k-points may change the gradient by up to a quarter, or by 0.04 × 10²¹ V/m² where it is small.", "Where the asymmetry is near 1, Vzz's sign and axis say little."]}, "run_times": {"this_property": ["r²SCAN single point with electric field gradients, 2 runs (16 atoms, spin-polarised): 67 s (252 k-points) and 2.4 min (440 k-points) on 16 vCPUs (AMD EPYC).", "r²SCAN single point (16 atoms, 252 k-points, spin-polarised): 92 s on 16 vCPUs (AMD EPYC).", "Together these used 80 vCPU-minutes."]}}